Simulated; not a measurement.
{"property": "core-level binding energies and their shifts (XPS)", "surface": "Si(100)-(2×1), with one OH and one H on each dimer, and every OH on the same side of the row", "species": "NF3 (nitrogen trifluoride), after a reaction on the surface. It is split into N (bonded to the surface's Si) and 3 × F (bonded to the surface's Si). Within the adsorbate 3 F–N bonds opened. Within the slab 3 Si–Si bonds opened.", "structure_from": "r²SCAN+rVV10 in our DFT code relaxed it, after a search with a learned potential. That search was for the whole adsorbate and met this product on the way, so other products may lie lower, and the barrier to it wasn't calculated. In that functional it lies at -10.48 eV from the clean slab and the free adsorbate.", "series": ["Core levels of the products of the adsorption of fluorinating gases on Si(100)-(2×1), with one OH and one H on each dimer, and every OH on the same side of the row, changing the gas", "Core levels of the products of the adsorption of the compounds MF3 on Si(100)-(2×1), with one OH and one H on each dimer, and every OH on the same side of the row, changing the central atom M", "Core levels of the products of the adsorption of NF3 on the hydroxylated (100) faces of Si and Ge, changing the share of Ge", "Core levels of the products of the adsorption of NF3 on Si(100), changing how the surface is ended"], "slab": "The slab was cut from the bulk crystal, with 7 atomic layers and an H-capped back. The lowest 2 layers and their H are held. The best arrangements from annealing with the learned potential PET-MAD-S were at most 0.01 eV lower in DFT. Here its cell has 56 Si, 24 H, 4 O, N and 3 F in all, on 1.18 nm², which makes 0.85 of the added species per nm². The clean face is metastable, as a rearranged form of a slab of 84 atoms lies about 0.8 eV lower in r²SCAN+rVV10.", "definition": "A binding energy is the energy that takes one electron out of that atom's core shell, with the other electrons relaxed and the nuclei held, as in the main line of an X-ray photoelectron spectrum (XPS). It counts from the clean face's vacuum level, with the substrate's own lines held where they are on the clean face, as spectra are aligned in practice. A measured spectrum counts from the sample's Fermi level, and so lies several eV lower, so it's the distances between the lines here, the substrate's included, that compare with one. A shift is this line less the other, so that a positive one is a higher binding energy. Its initial-state part is the change in the depth of the shell's Kohn–Sham level without a hole, and its final-state part is the rest, which is negative where the hole is better screened. Satellites, multiplets and vibrations are left out.", "method": "Plane-wave PAW DFT in VASP 6.6.1, in r²SCAN, HSE06 and PBEsol, all on that one structure, with a cutoff of 450 eV, real-space projectors, Gaussian smearing of 0.05 eV, a shifted 2×2 mesh, and the Coulomb kernel cut off across the vacuum. The PAW files are Si_GW, H, O, N_GW and F. Each energy is the difference of two self-consistent total energies, with and without the hole (ΔSCF). The hole is spherical and has no spin, and the rest of the core is frozen. The runs have no spin. The electron leaves the slab. Our own classical correction turns the thin slab, with a hole in every cell, into a thick solid with one hole. It treats the hole as a charge in a layered dielectric (after Komsa and Pasquarello, Phys. Rev. Lett. 110, 095505, 2013), whose permittivity is the slab's own answer to a field in r²SCAN. With a hole the bands' fillings are held, with few or no empty bands, so VASP's warnings of too few bands and of their order are expected. The energy is minimised until a step gains under 3 meV, or for at most 16 steps (twice, if those still gain over 30), in PBEsol from the ground state's orbitals, and then in each other functional from the last one's. That aims at the state which grows out of the ground state, though where the hole pulls an empty level down, electrons can drift into it. HSE06 took one point of that mesh, plus r²SCAN's change from there to the whole mesh. Charges are Bader's, from critic2, and count the hole's own. They're only a rough guide to a shift, since a hole makes its atom's basin swell, and the border between two atoms of one element moves easily. So a species' gain of Bader electrons overstates what the hole draws from the slab, most of all where its atom is bonded to the surface. A bond here is a distance within about 0.4 Å of the sum of two covalent radii.", "scale": "The calculation gives only differences, so each functional is made to match one measured line of each element, which no shift depends on: F 1s at 694.31 eV in HF gas (as given by Beach, 1985); N 1s at 405.52 eV in NH3 gas (as given by Jana and Herbert, 2023); Si 2p3/2 at 107.1 eV in SiH4 gas (our estimate from the 107.3 eV that Ozaki et al., 2016 give for Si 2p, which we take for the doublet's centre).", "known_errors": "Our lab check was on bare and ended faces of Si, Ge, diamond and SiC, small organic molecules on Si and Ge, and bare III–V faces. r²SCAN missed 31 measured shifts between two lines of one element in one sample by 0.12 eV on average, or 25% of their mean size (HSE06 by 0.12 eV and PBEsol by 0.14 eV), and by 0.6 at most, and had the right sign in 24 of the 25 of 0.2 eV or more. It missed 6 distances between lines of unlike elements by 0.17 eV on average, or 0.06% (HSE06 by 0.16 eV and PBEsol by 0.24 eV), and by 0.3 at most. In a change of those from one species or surface to another it missed by 0.23 eV, or 25% of the changes' mean size. That met our own marks. On the molecules by which we chose the PAW files, r²SCAN's shifts differed on average from those of all-electron PySCF, whose whole core relaxes, by 0.03 eV for F (3%; 8 molecules; 0.01 eV in the final-state part alone), 0.04 eV for N (1%; 8 molecules; 0.02 eV in the final-state part alone) and 0.18 eV for Si (7%; 6 molecules; 0.11 eV in the final-state part alone). In tests on a few insulators and semiconductors, a line moved by 0.03 eV on average and 0.16 at most with the holes twice as far apart, at the same coverage (21 holes, in PBEsol); by 0.03 eV on average and 0.10 at most with a thicker slab (9 holes, in PBEsol); by 0.01 eV on average and 0.08 at most with a finer k-mesh (15 holes, in PBEsol); by 0.03 eV on average and 0.13 at most with a cutoff of 600 eV and exact projectors (9 holes, in r²SCAN). No shift of a surface species from a free molecule was checked against measurements, and such a one also has the error of the face's vacuum level. The lines are for this coverage, and include the field of the species in the other cells. In three PBEsol tests outside metals, a quarter of the coverage moved a line by 0.14 to 0.37 eV, or 14 to 27% of the species' change to the vacuum level. A line also depends on its structure: bonds 0.02 Å shorter moved one molecule's Hf 4f by 0.22 eV.", "substrate": {"about": "Its own lines are of a hole on one atom near the clean slab's middle, which is only 6 Å under its outermost atoms, moved by their initial-state shifts to the mean of that element's atoms there.", "binding_energy_eV": {"Si 2p3/2": {"r²SCAN": 103.57, "HSE06": 103.68, "PBEsol": 103.71}}, "standard_deviation_of_those_atoms'_levels_in_r²SCAN_eV": {"Si": 0.15}, "electronic_permittivity_in_the_slab's_middle_in_r²SCAN": 11.3, "change_of_the_vacuum_level_from_the_clean_face's_in_r²SCAN_eV": 0.65}, "lines": [{"line": "F 1s", "atom": "F1", "which_is": "F, bonded to 2 Si of the surface", "atoms_like_it_with_itself": 1, "bond_lengths_ang": {"surface Si": [1.8, 1.82]}, "height_over_the_clean_face's_outermost_heavy_atom_ang": -1.6, "binding_energy_eV": {"r²SCAN": 691.84, "HSE06": 691.74, "PBEsol": 691.65}, "shifts": [{"from": "free NF3's F bonded to N", "eV": {"r²SCAN": -2.95, "HSE06": -3.11, "PBEsol": -3.12}, "initial-state_part_in_r²SCAN_eV": -0.29, "final-state_part_in_r²SCAN_eV": -2.66}], "in_r²SCAN": {"bader_charge_without_and_with_the_hole_e": [-0.92, -0.15], "species'_gain_of_bader_electrons_with_the_hole": 0.23, "correction_for_the_hole's_images_already_included_eV": 2.35}}, {"line": "N 1s", "atom": "N2", "which_is": "N, bonded to 3 Si of the surface", "atoms_like_it_with_itself": 1, "bond_lengths_ang": {"surface Si": [1.72, 1.79, 1.84]}, "height_over_the_clean_face's_outermost_heavy_atom_ang": -2.0, "binding_energy_eV": {"r²SCAN": 401.48, "HSE06": 401.51, "PBEsol": 401.6}, "shifts": [{"from": "free NF3's N bonded to 3 F", "eV": {"r²SCAN": -12.73, "HSE06": -13.0, "PBEsol": -12.53}, "initial-state_part_in_r²SCAN_eV": -8.4, "final-state_part_in_r²SCAN_eV": -4.33}], "in_r²SCAN": {"bader_charge_without_and_with_the_hole_e": [-2.24, -1.73], "species'_gain_of_bader_electrons_with_the_hole": 0.46, "correction_for_the_hole's_images_already_included_eV": 2.32}}, {"line": "F 1s", "atom": "F3", "which_is": "F, bonded to Si of the surface", "atoms_like_it_with_itself": 1, "bond_lengths_ang": {"surface Si": [1.68]}, "hydrogen_bonds": ["accepted from O, 2.05 Å from the H"], "height_over_the_clean_face's_outermost_heavy_atom_ang": 0.3, "binding_energy_eV": {"r²SCAN": 689.42, "HSE06": 689.31, "PBEsol": 689.42}, "shifts": [{"from": "free NF3's F bonded to N", "eV": {"r²SCAN": -5.37, "HSE06": -5.54, "PBEsol": -5.35}, "initial-state_part_in_r²SCAN_eV": -3.82, "final-state_part_in_r²SCAN_eV": -1.55}], "in_r²SCAN": {"bader_charge_without_and_with_the_hole_e": [-0.86, -0.04], "species'_gain_of_bader_electrons_with_the_hole": 0.2, "correction_for_the_hole's_images_already_included_eV": 2.7}}, {"line": "F 1s", "atom": "F4", "which_is": "F, bonded to Si of the surface", "atoms_like_it_with_itself": 1, "bond_lengths_ang": {"surface Si": [1.61]}, "height_over_the_clean_face's_outermost_heavy_atom_ang": 0.4, "binding_energy_eV": {"r²SCAN": 689.83, "HSE06": 689.72, "PBEsol": 689.79}, "shifts": [{"from": "free NF3's F bonded to N", "eV": {"r²SCAN": -4.97, "HSE06": -5.14, "PBEsol": -4.98}, "initial-state_part_in_r²SCAN_eV": -3.3, "final-state_part_in_r²SCAN_eV": -1.67}], "in_r²SCAN": {"bader_charge_without_and_with_the_hole_e": [-0.85, -0.04], "species'_gain_of_bader_electrons_with_the_hole": 0.2, "correction_for_the_hole's_images_already_included_eV": 2.68}}, {"line": "Si 2p3/2", "atom": "Si5", "which_is": "surface Si bonded to O and Si, and to 2 F and N of the species", "atoms_like_it_with_itself": 1, "bond_lengths_ang": {"O": [1.68], "Si": [2.52], "species F": [1.61, 1.68], "species N": [1.84]}, "height_over_the_clean_face's_outermost_heavy_atom_ang": -0.4, "binding_energy_eV": {"r²SCAN": 106.31, "HSE06": 106.35, "PBEsol": 106.14}, "shifts": [{"from": "the substrate's own line", "eV": {"r²SCAN": 2.74, "HSE06": 2.67, "PBEsol": 2.43}, "initial-state_part_in_r²SCAN_eV": 1.36, "final-state_part_in_r²SCAN_eV": 1.38}], "in_r²SCAN": {"bader_charge_without_and_with_the_hole_e": [2.92, 2.56], "correction_for_the_hole's_images_already_included_eV": 2.52}}, {"line": "Si 2p3/2", "atom": "Si6", "which_is": "surface Si bonded to 2 Si, and to N and F of the species", "atoms_like_it_with_itself": 1, "bond_lengths_ang": {"Si": [2.35, 2.38], "species N": [1.72], "species F": [1.82]}, "height_over_the_clean_face's_outermost_heavy_atom_ang": -2.9, "binding_energy_eV": {"r²SCAN": 105.79, "HSE06": 105.93, "PBEsol": 105.7}, "shifts": [{"from": "the substrate's own line", "eV": {"r²SCAN": 2.22, "HSE06": 2.25, "PBEsol": 1.99}, "initial-state_part_in_r²SCAN_eV": 1.76, "final-state_part_in_r²SCAN_eV": 0.46}], "in_r²SCAN": {"bader_charge_without_and_with_the_hole_e": [1.22, 0.63], "correction_for_the_hole's_images_already_included_eV": 2.26}}, {"line": "Si 2p3/2", "atom": "Si7", "which_is": "surface Si bonded to 3 Si, and to N of the species", "atoms_like_it_with_itself": 1, "bond_lengths_ang": {"Si": [2.35, 2.37, 2.42], "species N": [1.79]}, "height_over_the_clean_face's_outermost_heavy_atom_ang": -2.8, "binding_energy_eV": {"r²SCAN": 104.24, "HSE06": 104.35, "PBEsol": 104.32}, "shifts": [{"from": "the substrate's own line", "eV": {"r²SCAN": 0.67, "HSE06": 0.67, "PBEsol": 0.61}, "initial-state_part_in_r²SCAN_eV": 0.43, "final-state_part_in_r²SCAN_eV": 0.24}], "in_r²SCAN": {"bader_charge_without_and_with_the_hole_e": [0.8, -0.41], "correction_for_the_hole's_images_already_included_eV": 2.27}}, {"line": "Si 2p3/2", "atom": "Si8", "which_is": "surface Si bonded to O and 2 Si, and to F of the species", "atoms_like_it_with_itself": 1, "bond_lengths_ang": {"O": [1.62], "Si": [2.36, 2.39], "species F": [1.8]}, "height_over_the_clean_face's_outermost_heavy_atom_ang": -1.3, "binding_energy_eV": {"r²SCAN": 106.12, "HSE06": 106.25, "PBEsol": 106.01}, "shifts": [{"from": "the substrate's own line", "eV": {"r²SCAN": 2.55, "HSE06": 2.56, "PBEsol": 2.3}, "initial-state_part_in_r²SCAN_eV": 1.82, "final-state_part_in_r²SCAN_eV": 0.73}], "in_r²SCAN": {"bader_charge_without_and_with_the_hole_e": [1.13, 0.75], "correction_for_the_hole's_images_already_included_eV": 2.38}}], "agreement_of_the_functionals": {"shifts_whose_sign_they_agree_on": 8, "shifts_whose_sign_they_disagree_on": 0, "their_mean_span": "0.24 eV, or 6% of the shifts' mean size"}, "clean_face's_top_atoms'_binding_energies_in_r²SCAN_eV": ["Si bonded to O and 3 Si, 1.5 Å deep: 104.55", "Si bonded to H and 3 Si, 1.5 Å deep: 103.77", "Si bonded to 4 Si, 2.8 Å deep: 103.48"], "structure": {"about": "In Å, with z along the outward normal. The atoms with lines are numbered, and the rest of the species and the slab's nearest atoms follow.", "cell_ang": [[10.872, 0.0, 0.0], [0.0, 10.872, 0.0], [0.0, 0.0, 22.0]], "atoms": ["F1 0.00 0.00 0.00", "N2 -1.83 -2.05 -0.45", "F3 -2.79 -2.15 1.83", "F4 -0.39 -1.72 1.96", "Si5 -1.35 -2.74 1.18", "Si6 -0.91 -0.88 -1.31", "Si7 -3.07 -3.07 -1.24", "Si8 1.69 0.54 0.28", "O 1.56 1.08 1.80", "O -1.65 -4.25 1.86", "H -4.30 -3.53 1.82", "H 1.92 1.96 1.97", "H -2.38 -4.29 2.49", "Si -1.88 -4.52 -2.66", "Si 0.79 -1.84 -2.61", "Si 2.26 2.24 -1.25", "Si -4.64 -1.78 -2.46", "Si -2.01 0.91 -2.43", "Si 3.11 -1.37 0.05", "Si -4.06 -4.86 0.05", "Si 0.50 -4.16 0.24", "O -4.62 -4.40 1.54", "H 3.52 -1.75 1.43", "H 1.29 -4.95 1.23", "Si 3.53 0.91 -2.68", "Si -0.56 -3.16 -4.00", "Si 4.03 3.19 0.02", "Si -3.33 -0.42 -3.88", "Si 4.84 -0.34 -1.18"]}, "run_times": ["the ground state of a slab in VASP, in PBEsol and then r²SCAN, with its answer to a field (88 atoms): 350 s on 16 vCPUs (Intel Xeon).", "the ground state of a slab in VASP, in PBEsol and then r²SCAN and then HSE06 (88 atoms): 414 s on 16 vCPUs (AMD EPYC).", "a core hole of a slab in VASP, in PBEsol and then r²SCAN, 8 runs (88 atoms): 207 to 416 s each on 16 vCPUs (AMD EPYC).", "a core hole of a slab in VASP, in PBEsol and then r²SCAN and then HSE06, 8 runs (88 atoms): 306 to 475 s each on 16 vCPUs (AMD EPYC, Intel Xeon)."]}